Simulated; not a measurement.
{"formula": "Cs2CaPuBr6", "space_group": "Fm-3m", "property": "Bader charges", "method": {"name": "r²SCAN+U (U = 1 eV on Pu), with Bader's analysis of the density", "program": "our DFT code", "known_error": "In our tests on over 100 crystals, our DFT code's and VASP's mean charges of an element differed by 0.01 e in the median, and by about 0.3 e at most, in perchlorates, where our DFT code's match a calculation with all the electrons."}, "notes": ["A Bader charge is not an oxidation state: in a salt it's usually smaller, and in an alloy it also counts how the atoms share the space.", "Our own script averages the atoms' charges, and gives any maximum of the density on a bond between two like atoms of a non-metal or metalloid to those atoms.", "The values leave out spin–orbit coupling.", "The remaining notes are on the crystal's structure and ground state.", "In our tests, r²SCAN+U put plutonium's dihalides, Pu₂Cl₅ and Pu₂Br₅ 40 to 110 meV per atom below mixtures of the metal and the trihalide. That is doubtful, since a study of the phase diagram of Pu and PuCl₃ found no lower chloride (Los Alamos report LADC-5728).", "The ground state's two gaps alone don't show whether spin–orbit coupling has inverted the bands.", "With spin–orbit coupling a gap in r²SCAN+U is usually too narrow, unless the bands are inverted, so it needn't be nearer the real one than the gap without.", "r²SCAN+U can choose the wrong magnetic order, or give one to a crystal that really has none."], "caution": "The crystal's structure or ground state is in some doubt; see the notes after the results.", "values": {"mean_charges_e": {"Cs": 0.89, "Ca": 1.55, "Pu": 1.5, "Br": -0.81}, "mean_basin_volumes_Å3": {"Cs": 44.2, "Ca": 13.4, "Pu": 24.3, "Br": 44.1}}, "structure": {"cell": {"a": 11.656}, "sites": [["Cs", "8c", 0.25, 0.25, 0.25], ["Ca", "4a", 0, 0, 0], ["Pu", "4b", 0.5, 0.5, 0.5], ["Br", "24e", 0.2447, 0, 0]], "relaxed_in": "r²SCAN+U (U = 1 eV on Pu)", "starting_structure": "a calculated one from the Alexandria database"}, "ground_state": {"method": "r²SCAN+U", "program": "our DFT code", "energy_above_hull_meV_per_atom": 4, "magnetic_order": "ferromagnetic", "kind_of_order_is_decided_in_this_method": false}, "notes_on_the_results": {"notes": ["The remaining notes are on the crystal's structure and ground state.", "The lowest calculated mixture of competing phases rests on the fitted energy of Pu, with which that metal's compounds can be off by 1 eV for each of its atoms. Alloys and other metal-rich compounds of Pu are left out in r²SCAN+U, and one of them might lower the mixture.", "The ground state's moments on plutonium are the spins alone, without the orbital moments that spin–orbit coupling brings. The real moments on plutonium, and their order, may be quite different, or they may vanish.", "The magnetic order is undecided, since the lowest states are too close to rank with confidence. The spins lie 8.2 Å or more apart and hardly couple, so they would be paramagnetic at all but the lowest temperatures.", "The gap depends on the order: in r²SCAN+U and on the same k-points, another state, with opposed spins and no net moment, has a gap that is 0.06 eV wider.", "An order of the f orbitals strains the crystal by up to 0.3% and shifts atoms by up to 0.03 Å, which is averaged out in the structure that is given."]}, "run_times": {"this_property": ["Our DFT code, r²SCAN+U single point with Bader charges (10 atoms, 128 k-points, spin-polarised): 46 s on 4 vCPUs (AMD EPYC)."]}}